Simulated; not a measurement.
{"series": "Films of Mo(110) between two crystals of Ir(111)", "what_changes": "the film's thickness", "about": "These values are gathered from the members' own records, and the series may have further members that aren't given here. A pair of members is compared in the methods that have both. The methods disagree on it if two put it in opposite orders, each by more than any stated margin, and it's otherwise too close to tell if one is within that margin. Signs are counted likewise. A percentage is null where the mean size is within the margin. Agreement between methods doesn't show that they're right.", "quantities": [{"quantity": "the specific resistance at 300 K, in fΩ m²", "methods_and_checks": ["Landauer transmission at zero bias between perfect leads, by plane-wave DFT, with every method on one structure. The value is 1/G − (1/G₁ + 1/G₂)/2, where G₁ and G₂ are the ballistic conductances of the two leads alone. This method missed its lab check. On sharp joins of 27 pairs of elemental metals, the main method differed from the resistances measured in cold, mostly sputtered multilayers by a factor of 1.8 on average, with 16 too high, and several off by over threefold. A magnet counted by a quarter of the sum of its two spins' resistances. Without the 4 pairs that mix most in those samples the mean factor was 1.6. Where two pairs' measurements differ by over 75%, it ordered them rightly 83% of the time. Through a layer of h-BN it was many orders of magnitude under the one measurement, whose transferred sheet may not have been in clean contact. We found no usable measurement for a conducting liner, a residue or a compound's join."], "members": [{"member": "1 atomic plane of Mo(110)", "note": "15:14:15 cells of Ir:Mo:Ir, with their closest rows 11° apart and strains of up to 1.4%. The Mo is partly rebuilt, with its atoms 0.9 Å from its crystal's sites on average, and up to 1.2 Å.", "r²SCAN": 0.87, "PBEsol": 0.806, "LAK": 0.941, "PBEsol+SOC": 0.865}, {"member": "2 atomic planes of Mo(110)", "note": "15:14:15 cells of Ir:Mo:Ir, with their closest rows 11° apart and strains of up to 1.4%. The Mo is partly rebuilt, with its atoms 1.0 Å from its crystal's sites on average, and up to 1.6 Å. Other forms, in r²SCAN: 1.68 (0.02 J/m² higher).", "r²SCAN": 1.55, "PBEsol": 1.47, "LAK": 1.69, "PBEsol+SOC": 1.56}, {"member": "4 atomic planes of Mo(110)", "note": "15:14:15 cells of Ir:Mo:Ir, with their closest rows 11° apart and strains of up to 1.4%.", "r²SCAN": 1.68, "PBEsol": 1.57, "LAK": 1.81, "PBEsol+SOC": 1.68}, {"member": "7 atomic planes of Mo(110)", "note": "15:14:15 cells of Ir:Mo:Ir, with their closest rows 11° apart and strains of up to 1.4%.", "r²SCAN": 1.77, "PBEsol": 1.65, "LAK": 1.92, "PBEsol+SOC": 1.77}], "agreement": {"margin": 0.02, "all methods": {"on_each_member's_sign": {"agree": 4, "disagree": 0}, "on_each_pair's_order": {"agree": 6, "disagree": 0}}, "PBEsol against r²SCAN": {"on_each_member's_sign": {"agree": 4, "disagree": 0}, "on_each_pair's_order": {"agree": 6, "disagree": 0}, "mean_difference": -0.0935, "mean_absolute_difference_as_percent_of_the_mean_size": 6.4, "mean_absolute_difference_in_changes_between_members_as_percent_of_their_mean_size": 7.0}, "LAK against r²SCAN": {"on_each_member's_sign": {"agree": 4, "disagree": 0}, "on_each_pair's_order": {"agree": 6, "disagree": 0}, "mean_difference": 0.123, "mean_absolute_difference_as_percent_of_the_mean_size": 8.4, "mean_absolute_difference_in_changes_between_members_as_percent_of_their_mean_size": 8.7}, "PBEsol+SOC against r²SCAN": {"on_each_member's_sign": {"agree": 4, "disagree": 0}, "on_each_pair's_order": {"agree": 6, "disagree": 0}, "mean_difference": 0.00125, "mean_absolute_difference_as_percent_of_the_mean_size": 0.3, "mean_absolute_difference_in_changes_between_members_as_percent_of_their_mean_size": 1.6}}}, {"quantity": "the work of adhesion (the least, where several interfaces were parted), in J/m²", "methods_and_checks": ["Plane-wave DFT, at 0 K, with the other methods as single points. Works of adhesion missed our lab check, on 12 similar pairs, nearly all with Cu. Clean cells at 0 K differed from the measurements, most of which were made hot, by 99% of their size on average (10 too high)."], "members": [{"member": "1 atomic plane of Mo(110)", "note": "15:14:15 cells of Ir:Mo:Ir, with their closest rows 11° apart and strains of up to 1.4%. The Mo is partly rebuilt, with its atoms 0.9 Å from its crystal's sites on average, and up to 1.2 Å.", "r²SCAN": 6.51, "PBEsol": 6.76, "RPBE": 5.63}, {"member": "2 atomic planes of Mo(110)", "note": "15:14:15 cells of Ir:Mo:Ir, with their closest rows 11° apart and strains of up to 1.4%. The Mo is partly rebuilt, with its atoms 1.0 Å from its crystal's sites on average, and up to 1.6 Å.", "r²SCAN": 5.87, "PBEsol": 6.11, "RPBE": 5.04}, {"member": "4 atomic planes of Mo(110)", "note": "15:14:15 cells of Ir:Mo:Ir, with their closest rows 11° apart and strains of up to 1.4%.", "r²SCAN": 5.16, "PBEsol": 5.39, "RPBE": 4.39}, {"member": "7 atomic planes of Mo(110)", "note": "15:14:15 cells of Ir:Mo:Ir, with their closest rows 11° apart and strains of up to 1.4%.", "r²SCAN": 5.2, "PBEsol": 5.43, "RPBE": 4.42}], "agreement": {"margin": 0.05, "all methods": {"on_each_member's_sign": {"agree": 4, "disagree": 0}, "on_each_pair's_order": {"agree": 5, "disagree": 0, "too_close_to_tell": 1}}, "PBEsol against r²SCAN": {"on_each_member's_sign": {"agree": 4, "disagree": 0}, "on_each_pair's_order": {"agree": 5, "disagree": 0, "too_close_to_tell": 1}, "mean_difference": 0.237, "mean_absolute_difference_as_percent_of_the_mean_size": 4.2, "mean_absolute_difference_in_changes_between_members_as_percent_of_their_mean_size": 1.5}, "RPBE against r²SCAN": {"on_each_member's_sign": {"agree": 4, "disagree": 0}, "on_each_pair's_order": {"agree": 5, "disagree": 0, "too_close_to_tell": 1}, "mean_difference": -0.815, "mean_absolute_difference_as_percent_of_the_mean_size": 14.3, "mean_absolute_difference_in_changes_between_members_as_percent_of_their_mean_size": 8.1}}}]}